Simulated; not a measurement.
{"title": "Inhibitor's displacement, on α-cristobalite SiO₂(101) with 4.9 single silanols per nm²: first SiMe₃(NMe₂) binds at O–H and loses NMe₂ as HNMe₂; and in this step ZrCl₄ displaces the grafted silyl group, which leaves with Cl", "sort": "inhibitor's displacement", "process": "Steps of this sort occur in area-selective deposition. These molecules and this surface are one of many combinations that were calculated for comparison, and need not be a working process.", "equation": "O–SiMe₃* + ZrCl₄ → O–ZrCl₃* + SiMe₃Cl", "notation": "A star marks what is bound to the surface. The atoms before a grafted atom count the surface's hydrogens that its ligands have taken, and it may be bonded to more. Me is methyl and NMe₂ is dimethylamido.", "surface": "α-cristobalite SiO₂(101) with 4.9 single silanols per nm², carrying the product of O–H* + SiMe₃(NMe₂) → O–SiMe₃* + HNMe₂. Its Si atom is bonded to one O of the face's own", "molecules": ["SiMe₃(NMe₂), (dimethylamino)trimethylsilane (DMATMS)", "ZrCl₄, zirconium tetrachloride"], "series": [{"series": "on α-cristobalite SiO₂(101) with 4.9 single silanols per nm²: first SiMe₃(NMe₂) binds at O–H and loses NMe₂ as HNMe₂; and in this step MCl₄ displaces the grafted silyl group, which leaves with Cl", "what_changes": "the central atom M", "here": "Zr"}, {"series": "on α-cristobalite SiO₂(101) with 4.9 single silanols per nm²: first SiMe₃(NMe₂) binds at O–H and loses NMe₂ as HNMe₂; and in this step ZrL₄ displaces the grafted silyl group, which leaves with L", "what_changes": "the ligand L", "here": "Cl"}], "method": {"slab": "The slab was cut from the bulk crystal, with two sheets of tetrahedra. Its lowest layers are held at the bulk's places, and their cut bonds are capped with H. Its top was annealed with the learned potential PET-MAD-S 1.6, and r²SCAN+rVV10 then chose among several forms. The cell has r²SCAN+rVV10's own lattice constants. For this record DFT relaxed all but the 40 held atoms of the slab's 124 (Si₃₃C₃H₂₄O₆₄), in a periodic cell of 12.86 by 12.86 Å at 99° (1.63 nm²) that is 25 Å high.", "dft": "Plane-wave PAW DFT in our DFT code, with a cutoff of 540 eV (around which the plane waves fade out), the Γ point alone, Gaussian smearing of 0.01 eV and a dipole correction. Each gas is one molecule in a box, at the same cutoff. Structures were converged on r²SCAN+rVV10's own forces, to 0.03 eV/Å unless a doubt says otherwise, by our optimiser, in which a learned potential only chooses the next point. Each energy is then a single point with a search for lower electronic states, magnetic ones included. The values in HSE06-D3(BJ), rev-vdW-DF2, RPBE and ωB97M-V are such single points on r²SCAN+rVV10's structures, and not those methods' own minima or saddles. RPBE has no dispersion term, so can put a state that dispersion binds, as it does a large adsorbed molecule, far too high.", "search": "Paths were searched with the potential PET-MAD (PET-MAD-S 1.6, learned from r²SCAN without spin), with D3(BJ) added. From 2 choices of reacting atoms it relaxed 325 poses with the bonds half made, tried to climb from 35 of them to saddles, and drove the bonds from 20 other starts, and found 16 paths, repeats included. A second learned potential made 169 further searches for saddles and relaxed 200 poses of the adsorbed gas. The path that is given began as the second potential's proposal. 6 of the lowest paths were then tried in DFT. The record gives one that runs downhill from the gas if there is one, and otherwise the lowest, preferring those without side reactions. Each saddle has a negative curvature in DFT, and was followed down on both sides. A lower path, or another reaction altogether, may exist. Any barrier between the gas and the path's start wasn't searched for in DFT.", "zero_point_terms": "They are harmonic, from the vibrations of 20 atoms at and around the reacting bonds, with all the others held. Each is for r²SCAN+rVV10's own states, and needn't suit a method whose value is between others.", "warnings": "The optimiser's points go through the program's interface for dynamics, which can warn of a trajectory's energy whenever the search jumps to an unrelated structure. A real change of electronic state at a given structure shows against its single point, and is then listed as a doubt."}, "known_errors": ["This sort of step hasn't been checked against measurements. Where 17 of our saddles' energies from the gas were set against experiments, mostly for small molecules on silicon and metals, r²SCAN+rVV10 was off by 0.38 eV on average (70% of their mean size), and too low in 16. On the same structures the error was 0.30 eV (55%) in rev-vdW-DF2, 0.28 eV (51%) in RPBE.", "In 97 random steps of this kind, searched with one potential, a second search with twice the tries found a path more than 0.1 eV lower, or one with no barrier, in 16, where barriers averaged 0.9 eV. Three slower ones hadn't ended, and neither search can find a mechanism that wasn't among its routes.", "On our structures, mostly of non-metals, VASP's single points repeated 133 of r²SCAN+rVV10's barriers to 0.008 eV on average (1% of their mean size), and 159 reaction energies to 0.012 eV (1%). A finer k-mesh moved such values by under 0.01 eV on average (under 1%), and by 0.17 eV at most.", "Energies are electronic ones, extrapolated to no smearing, with no zero-point, thermal or entropy terms and no spin–orbit coupling. They hold for this slab and coverage, and the slab's size wasn't varied for this case."], "doubts": ["Some of these results are doubtful; see the notes after them."], "reacting_bonds": {"site_and_mechanism": "across the silyl group's Si–O bond", "bonds_to_form": ["Zr125–O98", "Si112–Cl127"], "bonds_to_break": ["Si112–O98"], "bonds_free_to_break_or_stay": ["Zr125–Cl127"]}, "outcome": "One saddle was found on the path.", "values": [{"quantity": "barrier", "definition": "The energy of the saddle less that of the adsorbed complex. The path itself starts 0.45 eV above the latter, and no barrier between those two was calculated.", "eV": {"r²SCAN+rVV10": 1.81, "HSE06-D3(BJ)": 1.91, "rev-vdW-DF2": 1.67, "RPBE": 2.01, "ωB97M-V": 1.74}, "agreement": "The slab's 4 methods with dispersion span 0.24 eV, or 13% of r²SCAN+rVV10's value.", "zero_point_term_to_add_eV": {"r²SCAN+rVV10": 0.01}}, {"quantity": "saddle's energy from the gas", "definition": "The energy of the saddle less that of the reactants apart. It's negative where the saddle lies below the gas's level.", "eV": {"r²SCAN+rVV10": 0.71, "HSE06-D3(BJ)": 0.74, "rev-vdW-DF2": 0.86, "RPBE": 2.57, "ωB97M-V": 0.55}, "agreement": "The slab's 4 methods with dispersion agree on the sign, and span 0.31 eV, or 44% of r²SCAN+rVV10's value. RPBE, without dispersion, has the same sign as r²SCAN+rVV10.", "zero_point_term_to_add_eV": {"r²SCAN+rVV10": 0.03}}, {"quantity": "reverse barrier", "definition": "The energy of the saddle less that of the path's end.", "eV": {"r²SCAN+rVV10": 1.51, "HSE06-D3(BJ)": 1.6, "rev-vdW-DF2": 1.47, "RPBE": 1.87, "ωB97M-V": 1.46}, "agreement": "The slab's 4 methods with dispersion span 0.14 eV, or 9% of r²SCAN+rVV10's value.", "zero_point_term_to_add_eV": {"r²SCAN+rVV10": 0.0}}, {"quantity": "largest rise", "definition": "Each method's own largest rise from one state to a later one, between the reactants and the products, among the states that it calculated. In r²SCAN+rVV10 it's from the adsorbed complex to the saddle.", "eV": {"r²SCAN+rVV10": 1.81, "HSE06-D3(BJ)": 1.91, "rev-vdW-DF2": 1.67, "RPBE": 2.57, "ωB97M-V": 1.74}, "agreement": "The slab's 4 methods with dispersion span 0.24 eV, or 13% of r²SCAN+rVV10's value.", "zero_point_term_to_add_eV": {"r²SCAN+rVV10": 0.01}}, {"quantity": "adsorption energy", "definition": "The energy of the adsorbed complex less that of the reactants apart. It's negative where the gas binds, before it reacts. Only places near the reacting sites were searched.", "eV": {"r²SCAN+rVV10": -1.09, "HSE06-D3(BJ)": -1.17, "rev-vdW-DF2": -0.81, "RPBE": 0.56, "ωB97M-V": -1.2}, "agreement": "The slab's 4 methods with dispersion agree on the sign, and span 0.39 eV, or 36% of r²SCAN+rVV10's value. RPBE, without dispersion, has the opposite sign to r²SCAN+rVV10.", "zero_point_term_to_add_eV": {"r²SCAN+rVV10": 0.02}}, {"quantity": "reaction energy", "definition": "The energy of the products apart less that of the reactants apart. It's negative where the step releases energy. The surface after was relaxed from this path's end, and may not be in its lowest form.", "eV": {"r²SCAN+rVV10": -0.32, "HSE06-D3(BJ)": -0.34, "rev-vdW-DF2": -0.22, "RPBE": -0.04, "ωB97M-V": -0.38}, "agreement": "The slab's 4 methods with dispersion agree on the sign, and span 0.16 eV, or 50% of r²SCAN+rVV10's value. RPBE, without dispersion, has the same sign as r²SCAN+rVV10.", "zero_point_term_to_add_eV": {"r²SCAN+rVV10": -0.01}}, {"quantity": "reaction energy before anything leaves", "definition": "The energy of the path's end less that of the reactants apart.", "eV": {"r²SCAN+rVV10": -0.8, "HSE06-D3(BJ)": -0.86, "rev-vdW-DF2": -0.61, "RPBE": 0.7, "ωB97M-V": -0.92}, "agreement": "The slab's 4 methods with dispersion agree on the sign, and span 0.31 eV, or 39% of r²SCAN+rVV10's value. RPBE, without dispersion, has the opposite sign to r²SCAN+rVV10.", "zero_point_term_to_add_eV": {"r²SCAN+rVV10": 0.02}}, {"quantity": "desorption energy of what leaves", "definition": "The energy of the products apart less that of the path's end. It includes the surface's relaxation afterwards, and no barrier to it was searched for.", "eV": {"r²SCAN+rVV10": 0.47, "HSE06-D3(BJ)": 0.51, "rev-vdW-DF2": 0.39, "RPBE": -0.74, "ωB97M-V": 0.53}, "agreement": "The slab's 4 methods with dispersion agree on the sign, and span 0.14 eV, or 30% of r²SCAN+rVV10's value. RPBE, without dispersion, has the opposite sign to r²SCAN+rVV10.", "zero_point_term_to_add_eV": {"r²SCAN+rVV10": -0.04}}], "rate_constants": {"about": "log₁₀ of rates in s⁻¹ over one saddle at one site, by harmonic transition-state theory. Each takes its method's energies, and r²SCAN+rVV10's quantum vibrations of the atoms that the zero-point terms cover, with those under 50 cm⁻¹ raised to that. The spread is that of the methods with dispersion. It isn't the whole error, since tunnelling, other paths, anharmonic motion and the other atoms' entropy are left out. None is given where a barrier is too low for the theory, or from a molecule that the method binds by under 3kT. They haven't been checked against measurements, and aren't rates of growth or etching.", "tables": [{"of": "From the gas over the saddle. It's for a free site and an ideal gas at 1 Torr, and holds while adsorbed molecules mostly desorb again. None is given where they would mostly fill the site.", "rates": [{"celsius": 100, "log10_per_second": {"r²SCAN+rVV10": null, "HSE06-D3(BJ)": null, "rev-vdW-DF2": -13.4, "RPBE": -36.5, "ωB97M-V": null}}, {"celsius": 200, "log10_per_second": {"r²SCAN+rVV10": -9.2, "HSE06-D3(BJ)": -9.4, "rev-vdW-DF2": -10.7, "RPBE": -29.0, "ωB97M-V": null}}, {"celsius": 300, "log10_per_second": {"r²SCAN+rVV10": -7.7, "HSE06-D3(BJ)": -7.9, "rev-vdW-DF2": -9.0, "RPBE": -24.0, "ωB97M-V": -6.2}, "spread_in_decades": 2.8}, {"celsius": 400, "log10_per_second": {"r²SCAN+rVV10": -6.6, "HSE06-D3(BJ)": -6.8, "rev-vdW-DF2": -7.7, "RPBE": -20.5, "ωB97M-V": -5.4}, "spread_in_decades": 2.3}]}, {"of": "From the adsorbed complex over the saddle. The molecule can desorb instead, so this doesn't rank gases by how readily they react.", "rates": [{"celsius": 100, "log10_per_second": {"r²SCAN+rVV10": -13.4, "HSE06-D3(BJ)": -14.8, "rev-vdW-DF2": -11.5, "RPBE": null, "ωB97M-V": -12.6}, "spread_in_decades": 3.3}, {"celsius": 200, "log10_per_second": {"r²SCAN+rVV10": -8.2, "HSE06-D3(BJ)": -9.3, "rev-vdW-DF2": -6.8, "RPBE": null, "ωB97M-V": -7.6}, "spread_in_decades": 2.5}, {"celsius": 300, "log10_per_second": {"r²SCAN+rVV10": -4.9, "HSE06-D3(BJ)": -5.8, "rev-vdW-DF2": -3.6, "RPBE": null, "ωB97M-V": -4.3}, "spread_in_decades": 2.2}, {"celsius": 400, "log10_per_second": {"r²SCAN+rVV10": -2.5, "HSE06-D3(BJ)": -3.3, "rev-vdW-DF2": -1.5, "RPBE": null, "ωB97M-V": -2.0}, "spread_in_decades": 1.8}]}, {"of": "Backwards from the path's end over the saddle. The molecule can desorb instead, so this doesn't rank gases by how readily they react.", "rates": [{"celsius": 100, "log10_per_second": {"r²SCAN+rVV10": -8.6, "HSE06-D3(BJ)": -9.8, "rev-vdW-DF2": -8.0, "RPBE": null, "ωB97M-V": -8.0}, "spread_in_decades": 1.8}, {"celsius": 200, "log10_per_second": {"r²SCAN+rVV10": -4.3, "HSE06-D3(BJ)": -5.2, "rev-vdW-DF2": -3.8, "RPBE": null, "ωB97M-V": -3.8}, "spread_in_decades": 1.4}, {"celsius": 300, "log10_per_second": {"r²SCAN+rVV10": -1.5, "HSE06-D3(BJ)": -2.2, "rev-vdW-DF2": -1.1, "RPBE": null, "ωB97M-V": -1.1}, "spread_in_decades": 1.1}, {"celsius": 400, "log10_per_second": {"r²SCAN+rVV10": 0.5, "HSE06-D3(BJ)": -0.1, "rev-vdW-DF2": 0.8, "RPBE": null, "ωB97M-V": 0.9}, "spread_in_decades": 1.0}]}]}, "notes": ["A separate search over sites and conformers found no product of this equation alone that lies more than 0.05 eV below this path's."], "states": {"about": "All of these are r²SCAN+rVV10's, unless a key names another method. An atom's number is its place in the cell, and a bonded neighbour is any atom within about 1.3 times the sum of the covalent radii, which at a saddle can be a mere contact. Energies count from the surface before the step, with any arriving gas far away. An imaginary wavenumber is from DFT's curvature along a direction that the optimiser's model gave, so its size is a lower limit. A slab's gap and edges are those of the whole thin slab at its k-points, surface states and underside included, so they aren't the material's own. Where a molecule has no bound empty level, its LUMO is a state of its box. The dipole is the whole cell's, and is positive where its positive end is on top.", "in_order": [{"state": "the surface before the step", "is": "a minimum", "lengths_Å": {"Si112–O98": 1.67}, "bonded_neighbours_Å": {"O98": "Si74 1.60, Si112 1.67", "Si112": "O98 1.67, C121 1.86, C117 1.86, C113 1.86"}, "bader_charges_e": {"O98": -1.69, "Si112": 3.05}, "gap_eV": {"r²SCAN+rVV10": 5.97, "HSE06-D3(BJ)": 6.82}, "band_edges_from_the_vacuum_eV": {"r²SCAN+rVV10": {"highest_filled": -7.32, "lowest_empty": -1.35}, "HSE06-D3(BJ)": {"highest_filled": -7.99, "lowest_empty": -1.17}}, "dipole_e_Å": 0.13}, {"state": "the arriving gas", "is": "a molecule of ZrCl₄", "lengths_Å": {"Zr125–Cl127": 2.32}, "bonded_neighbours_Å": {"Zr125": "Cl127 2.32, Cl126 2.32, Cl129 2.32, Cl128 2.32", "Cl127": "Zr125 2.32"}, "bader_charges_e": {"Zr125": 2.35, "Cl127": -0.59}, "homo_lumo_gap_eV": {"r²SCAN+rVV10": 5.3, "HSE06-D3(BJ)": 6.2}}, {"state": "the adsorbed complex", "is": "a minimum off the path, the lowest that was found with the gas whole, which may lie at another site", "energy_eV": -1.09, "lengths_Å": {"Zr125–Cl127": 2.41, "Zr125–O105": 2.34, "Zr125–O86": 2.55}, "bonded_neighbours_Å": {"O86": "Si82 1.64, Si62 1.66, Zr125 2.55", "O105": "H109 0.97, Si82 1.67, Zr125 2.34", "Zr125": "Cl126 2.33, Cl128 2.39, Cl129 2.40, Cl127 2.41, O105 2.34, O86 2.55", "Cl127": "Zr125 2.41"}, "bader_charges_e": {"O86": -1.68, "O105": -1.45, "Zr125": 2.45, "Cl127": -0.65, "sum over the atoms from the gas": -0.05}, "gap_eV": {"r²SCAN+rVV10": 4.22, "HSE06-D3(BJ)": 5.22}, "dipole_e_Å": -0.16, "other_bonds_since_the_reactants": "O86–Zr125 and O105–Zr125 formed"}, {"state": "the path's start", "is": "a minimum", "energy_eV": -0.64, "lengths_Å": {"Zr125–O98": 4.74, "Si112–Cl127": 4.02, "Si112–O98": 1.68, "Zr125–Cl127": 2.35}, "other_bonds_since_the_reactants": "O104–Zr125 formed"}, {"state": "the saddle", "is": "a saddle", "energy_eV": 0.71, "lengths_Å": {"Zr125–O98": 2.19, "Si112–Cl127": 2.77, "Si112–O98": 2.48, "Zr125–Cl127": 2.42}, "angles_deg": {"Si112–O98–Zr125": 101, "Cl127–Zr125–O98": 81, "O98–Si112–Cl127": 69, "Zr125–Cl127–Si112": 88}, "imaginary_wavenumber_per_cm": 153, "bonded_neighbours_Å": {"O98": "Si74 1.63, Zr125 2.19", "Si112": "C117 1.84, C113 1.84, C121 1.86", "Zr125": "O98 2.19, O104 2.28, Cl129 2.37, Cl127 2.42, Cl126 2.44, Cl128 2.50", "Cl127": "Zr125 2.42"}, "bader_charges_e": {"O98": -1.55, "Si112": 2.82, "Zr125": 2.52, "Cl127": -0.63}, "gap_eV": {"r²SCAN+rVV10": 3.94, "HSE06-D3(BJ)": 4.87}, "dipole_e_Å": -0.33, "other_bonds_since_the_reactants": "O104–Zr125 formed"}, {"state": "the path's end", "is": "a minimum", "energy_eV": -0.8, "lengths_Å": {"Zr125–O98": 1.97, "Si112–Cl127": 2.19, "Si112–O98": 3.9, "Zr125–Cl127": 2.68}, "bonded_neighbours_Å": {"O98": "Si74 1.62, Zr125 1.97", "Si112": "C117 1.84, C113 1.85, C121 1.85, Cl127 2.19", "Zr125": "O98 1.97, O104 2.29, Cl126 2.43, Cl129 2.45, Cl128 2.45, Cl127 2.68", "Cl127": "Si112 2.19, Zr125 2.68"}, "bader_charges_e": {"O98": -1.48, "Si112": 2.92, "Zr125": 2.55, "Cl127": -0.75}, "gap_eV": {"r²SCAN+rVV10": 4.13, "HSE06-D3(BJ)": 5.1}, "dipole_e_Å": -0.09, "other_bonds_since_the_reactants": "O104–Zr125 formed"}, {"state": "the surface after the step", "is": "a minimum", "lengths_Å": {"Zr125–O98": 1.93}, "bonded_neighbours_Å": {"O98": "Si74 1.62, Zr125 1.93", "Zr125": "O98 1.93, O104 2.38, Cl128 2.35, Cl129 2.38, Cl126 2.41"}, "bader_charges_e": {"O98": -1.46, "Zr125": 2.51}, "gap_eV": {"r²SCAN+rVV10": 4.81, "HSE06-D3(BJ)": 5.75}, "band_edges_from_the_vacuum_eV": {"r²SCAN+rVV10": {"highest_filled": -8.27, "lowest_empty": -3.46}, "HSE06-D3(BJ)": {"highest_filled": -8.89, "lowest_empty": -3.14}}, "dipole_e_Å": -0.45, "other_bonds_since_the_reactants": "O104–Zr125 formed"}, {"state": "the leaving gas", "is": "a molecule of SiC₃H₉Cl", "lengths_Å": {"Si112–Cl127": 2.08}, "bonded_neighbours_Å": {"Si112": "C117 1.86, C113 1.86, C121 1.86, Cl127 2.08", "Cl127": "Si112 2.08"}, "bader_charges_e": {"Si112": 2.96, "Cl127": -0.81}, "homo_lumo_gap_eV": {"r²SCAN+rVV10": 7.09, "HSE06-D3(BJ)": 7.35}}]}, "structures": {"about": "Positions in Å of the reacting groups and the atoms that hold them, with the vacuum along +z. The slab is periodic in its plane, so two bonded atoms may be printed a cell apart. The minima and saddles are r²SCAN+rVV10's.", "the path's start": "Si74 1.22 10.45 12.47; O98 1.17 10.87 14.02; O104 4.98 11.76 14.33; Si112 0.35 10.29 15.37; C113 -0.82 11.65 15.87; H114 -0.29 12.60 16.00; H115 -1.59 11.79 15.11; H116 -1.32 11.42 16.81; C117 -0.55 8.71 14.98; H118 -1.29 8.53 15.77; H119 0.15 7.87 14.99; H120 -1.08 8.71 14.04; C121 1.56 9.85 16.71; H122 2.35 9.21 16.31; H123 1.03 9.27 17.47; H124 2.04 10.69 17.20; Zr125 4.80 12.82 16.36; Cl126 5.12 14.73 14.98; Cl127 2.56 13.28 16.90; Cl128 5.10 10.49 16.91; Cl129 6.12 13.59 18.12", "the saddle": "Si74 1.26 10.58 12.66; O98 1.40 11.03 14.22; O104 4.65 11.30 14.00; Si112 -0.30 10.19 15.83; C113 -1.54 11.51 15.49; H114 -1.71 12.11 16.38; H115 -1.22 12.16 14.69; H116 -2.47 11.03 15.19; C117 -0.44 8.65 14.84; H118 -1.35 8.18 15.24; H119 0.39 7.98 15.04; H120 -0.58 8.76 13.77; C121 -0.12 9.61 17.58; H122 0.90 9.28 17.80; H123 -0.77 8.73 17.69; H124 -0.40 10.37 18.31; Zr125 3.04 11.52 15.59; Cl126 3.55 13.86 15.16; Cl127 1.17 12.25 16.95; Cl128 3.04 9.03 15.79; Cl129 4.59 11.48 17.39", "the path's end": "Si74 1.29 10.65 12.38; O98 1.74 11.19 13.85; O104 4.68 11.61 14.16; Si112 -0.99 10.23 16.46; C113 -1.42 11.79 15.57; H114 -1.45 12.64 16.25; H115 -0.69 12.00 14.78; H116 -2.40 11.69 15.10; C117 -0.84 8.73 15.41; H118 -1.85 8.43 15.12; H119 -0.37 7.90 15.95; H120 -0.27 8.91 14.50; C121 -2.00 9.95 17.99; H122 -1.65 9.09 18.56; H123 -3.03 9.74 17.69; H124 -2.01 10.82 18.64; Zr125 2.88 11.05 15.46; Cl126 2.64 13.36 16.16; Cl127 0.98 10.67 17.31; Cl128 2.69 8.60 15.32; Cl129 4.82 10.70 16.91"}, "notes_on_the_results": {"doubts": ["The path's start lies 0.45 eV above the adsorbed complex. No path up to it was converged, so a higher saddle may lie there. Or a much easier way may start from that complex."]}, "run_times": ["search for the lowest product with the learned potential PET-MAD and D3(BJ), 2 runs (129 to 134 atoms): 494 to 604 s each on 16 vCPUs (AMD EPYC, Intel Xeon).", "first guesses at the step's saddles with the learned potential PET-MAD and D3(BJ), 2 runs (129 to 134 atoms): 273 to 715 s each on 16 vCPUs (AMD EPYC, Intel Xeon).", "relaxations with a learned potential, and not DFT, 3 runs (115 to 129 atoms): 30 to 97 s each on one shared H100.", "checks of the proposed structures with the learned potential PET-MAD and D3(BJ), 3 runs (129 to 134 atoms): 56 to 267 s each on 8 vCPUs (AMD EPYC, Intel Xeon).", "r²SCAN+rVV10 relaxation in our DFT code, with the learned potential PET-MAD choosing the steps, 16 runs (112 to 129 atoms): 32 to 763 s each on 16 vCPUs (AMD EPYC, Intel Xeon).", "r²SCAN+rVV10 single point in our DFT code, with a search for lower electronic states, 19 runs (112 to 129 atoms): 43 to 226 s each on 16 vCPUs (AMD EPYC, Intel Xeon).", "r²SCAN+rVV10 relaxation of a molecule in our DFT code, with the learned potential PET-MAD choosing the steps, 3 runs (5 to 22 atoms): 16 to 37 s each on 8 vCPUs (AMD EPYC).", "r²SCAN+rVV10 single point of a molecule in our DFT code, with a search for lower electronic states, 3 runs (5 to 22 atoms): 25 to 52 s each on 8 vCPUs (AMD EPYC).", "search for the step's paths with the learned potential PET-MAD and D3(BJ) (129 atoms): 5,776 s on 16 vCPUs (AMD EPYC).", "searches for saddles and their ends with a learned potential, and not DFT, 3 runs (129 atoms): 41 to 382 s each on one shared H100.", "turning groups about their bonds, with no energies: 2 s on 4 vCPUs (Intel Xeon).", "r²SCAN+rVV10 search for saddles and their ends in our DFT code, with the learned potential PET-MAD choosing the steps (129 atoms): 1,010 s on 16 vCPUs (AMD EPYC).", "rev-vdW-DF2 single point of a molecule in our DFT code, with a search for lower electronic states, 2 runs (5 to 14 atoms): 18 to 92 s each on 8 vCPUs (AMD EPYC, Intel Xeon).", "RPBE single point of a molecule in our DFT code, with a search for lower electronic states, 2 runs (5 to 14 atoms): 8 to 57 s each on 8 vCPUs (AMD EPYC, Intel Xeon).", "HSE06-D3(BJ) single point of a molecule in our DFT code, with a search for lower electronic states, 2 runs (5 to 14 atoms): 18 to 120 s each on 8 vCPUs (AMD EPYC, Intel Xeon).", "ωB97M-V single point of a molecule in our DFT code, with a search for lower electronic states, 2 runs (5 to 14 atoms): 43 to 302 s each on 8 vCPUs (AMD EPYC, Intel Xeon).", "rev-vdW-DF2 single point in our DFT code, with a search for lower electronic states (124 atoms): 80 s on 16 vCPUs (AMD EPYC).", "RPBE single point in our DFT code, with a search for lower electronic states (124 atoms): 28 s on 16 vCPUs (AMD EPYC).", "HSE06-D3(BJ) single point in our DFT code, with a search for lower electronic states (124 atoms): 18 s on one H200.", "ωB97M-V single point in our DFT code, with a search for lower electronic states (124 atoms): 26 s on one H200.", "rev-vdW-DF2 single points on 4 structures in our DFT code, with a search for lower electronic states (129 atoms): 167 s on 16 vCPUs (AMD EPYC).", "RPBE single points on 4 structures in our DFT code, with a search for lower electronic states (129 atoms): 879 s on 16 vCPUs (Intel Xeon).", "HSE06-D3(BJ) single points on 4 structures in our DFT code, with a search for lower electronic states (129 atoms): 787 s on 16 vCPUs (AMD EPYC).", "ωB97M-V single points on 4 structures in our DFT code, with a search for lower electronic states (129 atoms): 2,819 s on 16 vCPUs (AMD EPYC).", "r²SCAN+rVV10 force constants by finite differences in our DFT code, 5 runs (115 to 129 atoms): 699 to 3,336 s each on 16 vCPUs (AMD EPYC, Intel Xeon).", "r²SCAN+rVV10 force constants by finite differences in our DFT code, 2 runs (5 to 14 atoms): 84 to 1,486 s each on 8 vCPUs (AMD EPYC, Intel Xeon)."]}